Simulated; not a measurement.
{"formula": "MnPd5Cu6", "space_group": "Immm", "property": "relaxed structure and formation energy", "method": {"name": "r²SCAN", "program": "dft", "known_error": "On magnetic metals in our tests, it missed measured formation enthalpies by 0.08 eV per atom and volumes by 2% on average. Its competing phases and elements may have used any of our builds. Put on one zero, their energies agreed within 0.13 meV per atom in nine of ten, but about one magnetic run in fifty ended in another state."}, "notes": ["A learned potential took the relaxation's first steps, and DFT finished it. No distortion of lower symmetry was looked for, except any that an order of spins or orbitals brings, so the crystal may be unstable against one.", "The hull is built from a list of measured and predicted phases of these elements, in the same method. Most of those were relaxed by a learned potential and then loosely by DFT, which in a few left the potential's cell as it was.", "In our tests the cohesive energies of 22 transition metals missed by 0.4 eV per atom on average, and a compound carries its elements' errors in proportion.", "The states at the Fermi level are averaged over about 0.1 eV.", "A label such as Pd1 counts that element's sites, in the structure's order.", "The formation energy is relative to antiferromagnetic δ-Mn (lower in r²SCAN than its usual form), fcc Pd (ferromagnetic in r²SCAN, unlike the real metal; the moments lower that metal by about 10 meV per Pd atom) and fcc Cu.", "Our list of phases has no other structure of this formula, so none was compared.", "r²SCAN can give a metal moments that are too large, or that the real one lacks, and can choose the wrong order."], "structure": {"cell": {"a": 3.945, "b": 6.823, "c": 11.833}, "sites": [["Mn", "2a", 0, 0, 0], ["Pd", "2d", 0.5, 0, 0.5], ["Pd", "4i", 0, 0, 0.3305], ["Pd", "4j", 0.5, 0, 0.1591], ["Cu", "4h", 0, 0.2423, 0.5], ["Cu", "8l", 0, 0.2537, 0.1677]], "relaxed_in": "r²SCAN", "before_relaxation": {"source": "a calculated one from the Alexandria database", "space_group": "Immm", "cell": {"a": 3.951, "b": 7.074, "c": 11.783}, "sites": [["Mn", "2a", 0, 0, 0], ["Pd", "2d", 0.5, 0, 0.5], ["Pd", "4i", 0, 0, 0.3305], ["Pd", "4j", 0.5, 0, 0.1584], ["Cu", "4h", 0, 0.2434, 0.5], ["Cu", "8l", 0, 0.2526, 0.1672]]}}, "values": {"formation_energy_eV_per_atom": -0.161, "energy_above_hull_meV_per_atom": 44, "cohesive_energy_eV_per_atom": 4.09, "band_gap_eV": 0.0, "states_at_fermi_level_per_eV_per_atom": 0.29, "unenhanced_sommerfeld_coefficient_mJ_per_K2_per_mol_of_atoms": 0.69, "density_g_per_cm3": 10.1, "volume_Å3_per_atom": 13.27, "magnetic_order": "antiferromagnetic", "kind_of_order_is_decided_in_this_method": true, "net_moment_μB_per_formula_unit": 0.0, "dimensions_of_bonding": 3, "is_polar": false, "nearest_neighbours_Å": {"Pd–Cu": 2.57, "Mn–Cu": 2.63}, "neighbours": {"Mn": "8 Cu (4 at 2.63 and 4 at 2.64 Å) and 4 Pd at 2.73 Å [cuboctahedron]", "Pd1": "8 Cu (4 at 2.57 and 4 at 2.60 Å) and 4 Pd at 2.81 Å [cuboctahedron]", "Pd2": "8 Cu (6 at 2.59 and 2 at 2.60 Å) and 4 Pd (2 at 2.81 and 2 at 2.83 Å) [cuboctahedron]", "Pd3": "8 Cu (2 at 2.58, 4 at 2.63 and 2 at 2.65 Å), 2 Mn at 2.73 Å and 2 Pd at 2.83 Å [cuboctahedron]", "Cu1": "6 Pd (2 at 2.57, 2 at 2.58 and 2 at 2.60 Å), 2 Mn at 2.64 Å and 4 Cu at 2.80 Å [cuboctahedron]", "Cu2": "7 Pd at 2.59 to 2.65 Å, 1 Mn at 2.63 Å and 4 Cu (2 at 2.77 and 2 at 2.80 Å) [cuboctahedron]"}, "shortest_distances_of_other_pairs_Å": {"Mn–Mn": 3.95}, "lowest_mixture_of_other_formulas": [{"formula": "MnPd4Cu3", "space_group": "P4/mmm", "share_of_atoms": 0.667, "formation_energy_eV_per_atom": -0.257, "structure_is_from": "Alexandria"}, {"formula": "PdCu3", "space_group": "P4/mmm", "share_of_atoms": 0.333, "formation_energy_eV_per_atom": -0.102, "structure_is_from": "the Materials Project"}], "energy_above_that_mixture_meV_per_atom": 44}, "run_times": {"relaxation_and_ground_state": ["The learned potential PET-OMat, first guess at the structure, which DFT may not use (12 atoms): 8 s on 4 vCPUs (AMD EPYC).", "r²SCAN single point (12 atoms, 72 k-points, spin-polarised): 18 s on 4 vCPUs (AMD EPYC).", "r²SCAN single point, 9 runs (spin-polarised): from 7 s (12 atoms, 300 k-points, light settings) to 58 s (24 atoms, 270 k-points) on 16 vCPUs, summing to 3.6 min.", "r²SCAN relaxation (12 atoms, 240 k-points, spin-polarised, 7 steps): 15 s on 16 vCPUs (AMD EPYC).", "r²SCAN single point with band energies (24 atoms, 270 k-points, bands at 147 k-points, spin-polarised): 81 s on 16 vCPUs (AMD EPYC).", "Together these used 85 vCPU-minutes."]}}